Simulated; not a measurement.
{"formula": "Pt4Si", "space_group": "I4/m", "property": "relaxed structure and formation energy", "method": {"name": "r²SCAN", "program": "our DFT code", "known_error": "On alloys and other crystals with few anions or none in our tests, it missed measured formation enthalpies by 0.05 eV per atom and volumes by 1.5% on average. Its competing phases and elements may have used any of our builds. Put on one zero, their energies agreed within 0.13 meV per atom in nine of ten, but about one magnetic run in fifty ended in another state."}, "notes": ["A learned potential took the relaxation's first steps, and DFT finished it. No distortion of lower symmetry was looked for, except any that an order of spins or orbitals brings, so the crystal may be unstable against one.", "The values with spin–orbit coupling rest on a further run, with no atom moved. All the others leave it out. In our tests on six compounds, our DFT code and VASP differed by 0.01 eV per atom on average in the coupling's effect on the formation energy.", "The hull is built from a list of measured and predicted phases of these elements, in the same method. Most of those were relaxed by a learned potential and then loosely by DFT, which in a few left the potential's cell as it was.", "In our tests the cohesive energies of 22 transition metals missed by 0.4 eV per atom on average, and a compound carries its elements' errors in proportion.", "The states at the Fermi level are averaged over about 0.1 eV.", "The formation energy is relative to fcc Pt and diamond Si.", "Our list of phases has no other structure of this formula, so none was compared."], "values": {"formation_energy_eV_per_atom": -0.368, "energy_above_hull_meV_per_atom": 114, "cohesive_energy_eV_per_atom": 5.85, "band_gap_eV": 0.0, "states_at_fermi_level_per_eV_per_atom": 0.47, "unenhanced_sommerfeld_coefficient_mJ_per_K2_per_mol_of_atoms": 1.12, "density_g_per_cm3": 18.1, "volume_Å3_per_atom": 14.83, "magnetic_order": "none", "formation_energy_with_spin_orbit_eV_per_atom": -0.334, "band_gap_with_spin_orbit_eV": 0.0, "states_at_fermi_level_with_spin_orbit_per_eV_per_atom": 0.54, "dimensions_of_bonding": 3, "is_polar": false, "nearest_neighbours_Å": {"Pt–Si": 2.47}, "neighbours": {"Pt": "2 Si at 2.47 Å (69° apart) and 10 Pt at 2.79 to 3.00 Å [distorted anticuboctahedron]", "Si": "8 Pt at 2.47 Å and 2 Si at 2.79 Å"}, "lowest_mixture_of_other_formulas": [{"formula": "Pt5Si2", "space_group": "I4/m", "share_of_atoms": 0.7, "formation_energy_eV_per_atom": -0.69, "structure_is_from": "our own calculations"}, {"formula": "Pt", "share_of_atoms": 0.3}], "energy_above_that_mixture_meV_per_atom": 114}, "structure": {"cell": {"a": 7.292, "c": 2.79}, "sites": [["Pt", "8h", 0.2291, 0.4308, 0], ["Si", "2a", 0, 0, 0]], "relaxed_in": "r²SCAN", "before_relaxation": {"source": "a calculated one from the Alexandria database", "space_group": "I4/m", "cell": {"a": 7.297, "c": 2.847}, "sites": [["Pt", "8h", 0.2287, 0.4276, 0], ["Si", "2a", 0, 0, 0]]}}, "notes_on_the_results": {"notes": ["No lower state came from starting with parallel spins."]}, "run_times": {"relaxation_and_ground_state": ["The learned potential PET-MAD, first guess at the structure, which DFT may not use (5 atoms): 15 s on 4 vCPUs (Intel Xeon).", "Our DFT code, r²SCAN single point, 5 runs (5 atoms): from 6 s (160 k-points, spin-polarised) to 12 s (1,296 k-points) on 4 vCPUs, summing to 46 s.", "Our DFT code, r²SCAN relaxation (5 atoms, 648 k-points, 6 steps): 11 s on 4 vCPUs (Intel Xeon).", "Our DFT code, r²SCAN single point with band energies (5 atoms, 648 k-points, bands at 409 k-points): 14 s on 4 vCPUs (Intel Xeon).", "Our DFT code, r²SCAN single point with density of states (5 atoms, 375 k-points, 3,000-point k-mesh for the density of states): 8 s on 4 vCPUs (AMD EPYC).", "Our DFT code, r²SCAN+SOC single point with density of states (5 atoms, 375 k-points, 3,000-point k-mesh for the density of states): 18 s on 16 vCPUs (AMD EPYC).", "Together these used 11 vCPU-minutes."]}}